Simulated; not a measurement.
{"formula": "YCrRh4Ga2", "space_group": "P4/mmm", "property": "plasma frequency and Fermi velocity", "method": {"name": "r²SCAN", "program": "The DFT code and BoltzTraP2 26.3.1", "known_error": "In our tests on 28 metals, its plasma frequencies missed the measured ones by 13% in the median and were mostly too high, most of all in the magnets Fe and FeSn, at 1.7 and 2.6 times the measured."}, "notes": ["BoltzTraP2 interpolated the bands from 2533 irreducible k-points. The sums over the Fermi surface are at 300 K, without spin–orbit coupling, averaged over magnetic domains. The plasma frequency is Drude's, unscreened. All electrons are taken to have one mean free path λ, which isn't calculated. Correlations that make electrons heavier are left out.", "These are the figures of the magnetic order that is given, and can change much with that order.", "The remaining notes are on the crystal's structure and ground state.", "r²SCAN puts the magnetic metals Cr, Fe and Co too low in energy beside many of their compounds, so one that has been made can seem unstable, most of all where that element is among its competing phases.", "r²SCAN can give a metal moments that are too large, or that the real one lacks, and can choose the wrong order."], "caution": "Some of these results are doubtful; see the notes after them.", "structure": {"cell": {"a": 4.338, "c": 6.388}, "sites": [["Y", "1a", 0, 0, 0], ["Cr", "1d", 0.5, 0.5, 0.5], ["Rh", "4i", 0, 0.5, 0.2735], ["Ga", "1b", 0, 0, 0.5], ["Ga", "1c", 0.5, 0.5, 0]], "relaxed_in": "r²SCAN", "starting_structure": "a calculated one from the Open Quantum Materials Database"}, "values": {"plasma_frequency_eV": 1.0, "rms_fermi_velocity_1e5_m_per_s": 1.57, "resistivity_times_mean_free_path_1e-16_ohm_m2": 88.1, "lowest_plasma_frequency_eV": 0.82, "highest_plasma_frequency_eV": 1.08, "resistivity_times_mean_free_path_along_best_axis_1e-16_ohm_m2": 76.4, "resistivity_times_mean_free_path_along_worst_axis_1e-16_ohm_m2": 127}, "ground_state": {"method": "r²SCAN", "program": "dft", "energy_above_hull_meV_per_atom": 28, "magnetic_order": "antiferromagnetic"}, "notes_on_the_results": {"notes": ["The plasma frequency is 1.08 eV in the ab plane and 0.82 along c, with a root mean square of 1.00. On their own k-mesh, these sums have 0.23 states per eV and atom at the Fermi level.", "The resistivity times λ is 76.4 × 10⁻¹⁶ Ω m² in the ab plane and 127 along c, with a harmonic mean of 88.1.", "In this method it has few carriers, whose number rests on a slight overlap of the bands, so these figures are only rough."]}, "run_times": {"this_property": ["r²SCAN single point with band energies, 17 runs (16 atoms, 384 k-points, spin-polarised): from 43 s (bands at 65 k-points) to 2.9 min (bands at 362 k-points) on 16 vCPUs, summing to 31 min.", "BoltzTraP2, band interpolation and Boltzmann transport, 5 runs (16 atoms, 20 bands): from 5 s (65 irreducible k-points) to 37 s (2,533 irreducible k-points) on 4 vCPUs, summing to 62 s.", "Together these used 8.3 vCPU-hours."]}}